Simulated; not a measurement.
{"material": "amorphous SiO₂/largely crystalline HfO₂ with an oxide layer of Gd, at 3.6×10¹⁴ cations/cm²", "family": "thinner and thicker dipole layers between amorphous silica and largely crystalline hafnia", "design": {"dopant": "Gd", "codopant": null, "share": 50, "cations": 4}, "added_cations_1e14_per_cm2": {"Gd": 3.63}, "method": "Learned potentials made this structure. NEP89 quenched the two films, and PET-MAD relaxed them, and then, with every mass set to 25 u, melted the middle of the stack at 5000 K, held it at 3200 K for 4.5 ps, cooled it to 1400 K in 9 ps and then to 100 K, and relaxed it. r²SCAN in VASP at 420 eV (PAW, Γ point, dipole correction) then relaxed it for up to 12 steps, towards 0.12 eV/Å. Atoms tagged 0 stayed where the potentials put them, and those tagged 2 moved as one body. A threshold shift is the vacuum step of a blank, which is the same stack with a layer of HfO₂, less this stack's. The learned potential is poor for open 4f shells, so it melted Y in place of Gd, and only the DFT relaxation tells the two apart. There Gd is trivalent, with its 4f electrons held in the core, so their levels are left out of the gap. Our DFT code has no PAW file of Eu, Gd or Yb with 4f in the core, so VASP calculated these cells. The undoped ones are our DFT code's. The blank's layer has as many cations as this one. What HSE06 adds to the blank is taken from a blank with eight. No cell was tested for whether bonds still join the silica to the hafnia.", "check_against_measurements": "At this dose the method failed its check. With La, Al and Y, mean shifts from the blank were 0.165 V off, where predicting no shift gives 0.166, though the three came out in the measured order. From the stack with no layer, which wasn't the check's zero, they were 0.05 V off. The measured values were interpolated or scaled from other doses, and the other elements and quantities are unchecked at this one. Measured with Gd alone, in other stacks: about −0.35 V from a cap of unknown dose, though +0.11 V without the gate's silicon overlayer (Caraveo-Frescas et al., Applied Physics Letters, 2012).", "limits": "There is no silicon channel, gate metal or fixed charge, and the layer was put at the interface by hand. The potentials have no explicit long-range electrostatics. PET-MAD's energies favour large dipoles more than r²SCAN's do, so it probably exaggerates differences between layers. The slab's free faces can set its gap. The melt's height is fixed by an assumed volume for each oxide, which the added thickness mostly repeats.", "note": "This is one small glass. Its step scatters from glass to glass by 0.6 to 1.2 V, depending on the layer, so only the mean of many is a prediction. A state's shares are of its weight inside VASP's PAW spheres, and another division would give other shares.", "zero_of_the_shifts": "The blank only adds HfO₂ to HfO₂, which should shift nothing, yet its vacuum step lies 0.21 ± 0.05 V from that of the stack with no layer, for an unknown cause. So the zero of these shifts is unsure by about that much, and those from the blank were mostly more negative than the measured ones.", "threshold_shift_of_all_cells_V": {"mean": -0.266, "standard_error": 0.08, "cells": 127, "mean_from_the_stack_with_no_layer": -0.051}, "r2SCAN": {"vacuum_step_hafnia_less_silica_eV": -1.582, "slab_gap_eV": 4.437, "highest_filled_state_shares": {"O": 0.95, "Si": 0.0, "Hf": 0.02, "Gd": 0.02}, "lowest_empty_state_shares": {"O": 0.15, "Si": 0.0, "Hf": 0.84, "Gd": 0.01}, "threshold_shift_V": 0.211, "largest_force_left_eV_per_angstrom": 0.098, "dopants": {"Gd": {"effective_coordination_number": 4.93, "oxygen_bond_angstrom": 2.275, "share_of_its_oxygens_on_Si": 0.5, "share_of_its_oxygens_on_Hf": 0.75}}, "Si_O_Si_bridges": 43, "oxygens_on_one_Si": 11, "O_O_bonds": 0}, "structure_from_the_learned_potentials": {"cell_angstrom": [10.5, 10.5, 28.0], "elements": "O O O O O O O O O Si O O Si Si O Si Si Si O O O O O O O Si O O O O O Si O O O O O O O O O O Si Si Si O Si O O O Si O O O Si Si O O Si Si Si O Si O Si Si O O Si O Si Si O Hf O O O O O O O Hf Hf O O O Hf Hf O Hf O O O Hf Hf O Hf O O O Hf O O O O O O Hf O O O O Hf O O Hf O Hf Hf O O O O Hf O Hf O O O O O Hf O Hf Hf O Hf Hf O Hf O Hf O O O Gd O Gd O O O Gd O Gd", "tags": "1001000100101011101011011101100011011110001100100000001011101111101100002221211212211121211222111111121212112122211111221221121112222212212221221111111111", "positions_angstrom": [[2.988, 2.618, 10.362], [7.977, 2.748, 6.961], [0.426, 9.484, 7.543], [10.389, 8.924, 15.027], [2.584, 2.646, 5.833], [4.185, 0.449, 6.294], [9.515, 9.741, 5.356], [1.722, 5.817, 10.048], [2.039, 4.202, 7.859], [7.746, 1.691, 8.156], [10.186, 9.693, 12.454], [6.371, 1.012, 7.699], [2.879, 1.215, 9.505], [0.568, 9.525, 5.916], [4.476, 7.362, 17.008], [5.376, 5.347, 9.722], [1.519, 6.673, 11.444], [9.56, 9.828, 8.331], [6.67, 10.46, 10.308], [1.297, 8.131, 5.419], [8.435, 6.04, 10.304], [4.435, 0.879, 9.322], [8.597, 4.931, 5.719], [8.075, 8.218, 11.649], [7.511, 2.273, 9.659], [4.171, 3.05, 11.436], [0.085, 3.268, 6.331], [6.895, 6.099, 12.556], [5.979, 6.78, 10.295], [8.351, 9.051, 7.575], [9.152, 0.88, 8.161], [5.559, 10.349, 6.952], [7.376, 3.898, 14.064], [2.349, 8.046, 11.354], [2.138, 6.81, 7.595], [2.247, 0.06, 10.468], [9.711, 9.311, 9.864], [5.409, 1.978, 11.496], [1.982, 5.834, 12.753], [9.245, 4.48, 8.303], [2.243, 1.184, 7.985], [7.773, 6.522, 7.67], [7.337, 6.842, 11.197], [3.038, 9.48, 11.45], [9.147, 3.828, 6.795], [1.614, 5.299, 5.536], [6.652, 5.39, 13.955], [8.038, 7.598, 5.334], [1.598, 0.23, 5.583], [6.657, 4.666, 8.93], [1.607, 3.85, 6.341], [4.051, 5.562, 8.853], [10.165, 6.702, 6.699], [6.602, 9.758, 5.812], [6.858, 1.478, 10.914], [1.216, 6.734, 6.26], [3.604, 3.226, 12.934], [3.266, 10.006, 12.943], [5.246, 10.017, 9.649], [2.69, 1.112, 6.416], [8.343, 4.259, 15.49], [10.481, 7.244, 11.512], [9.662, 8.637, 11.341], [4.498, 9.18, 10.778], [10.101, 10.185, 14.021], [8.066, 5.465, 8.851], [4.894, 4.443, 10.982], [7.815, 1.582, 12.193], [8.619, 6.443, 6.297], [5.19, 9.317, 8.184], [2.451, 5.576, 8.607], [8.099, 9.102, 5.963], [5.51, 3.91, 20.849], [4.041, 7.411, 22.236], [2.745, 2.164, 22.611], [4.139, 5.602, 18.744], [5.187, 9.161, 22.662], [6.847, 5.656, 18.976], [1.853, 4.196, 16.712], [8.04, 3.912, 20.659], [5.838, 1.69, 14.992], [6.627, 5.661, 21.14], [1.376, 2.164, 21.137], [5.184, 5.492, 14.582], [9.447, 5.556, 18.644], [0.299, 1.064, 14.404], [1.377, 9.163, 21.134], [5.601, 2.03, 17.204], [10.438, 2.161, 22.663], [2.905, 0.413, 18.481], [7.004, 7.47, 17.068], [2.746, 9.166, 22.609], [2.744, 5.667, 22.61], [4.04, 0.411, 22.239], [8.267, 3.89, 18.642], [4.167, 2.086, 18.62], [2.99, 3.84, 18.445], [1.62, 9.138, 18.961], [1.684, 7.381, 16.992], [7.286, 4.205, 16.809], [5.651, 9.125, 17.345], [2.79, 7.413, 20.652], [9.603, 7.421, 16.925], [5.185, 5.66, 22.662], [1.694, 2.192, 18.91], [7.995, 5.664, 22.616], [4.637, 3.89, 16.926], [7.622, 1.644, 14.15], [0.26, 3.913, 20.85], [6.918, 9.098, 19.023], [0.261, 7.413, 20.849], [10.439, 9.162, 22.662], [9.291, 7.412, 22.242], [9.402, 2.317, 18.331], [6.851, 2.306, 18.916], [5.584, 5.689, 17.325], [1.691, 0.234, 16.88], [0.372, 9.138, 17.206], [4.039, 3.91, 22.24], [8.041, 0.412, 20.657], [9.575, 0.181, 16.904], [7.997, 2.164, 22.617], [8.042, 7.411, 20.658], [0.468, 5.759, 17.267], [1.627, 5.615, 18.978], [6.628, 2.163, 21.142], [9.457, 9.129, 18.799], [6.897, 0.382, 17.203], [8.423, 10.302, 14.275], [2.79, 0.413, 20.653], [5.512, 0.413, 20.85], [9.293, 0.411, 22.24], [0.262, 0.412, 20.846], [1.376, 5.664, 21.136], [3.046, 7.416, 18.531], [5.187, 2.161, 22.666], [6.628, 9.162, 21.139], [8.388, 0.432, 18.517], [5.514, 7.411, 20.849], [9.29, 3.912, 22.243], [7.996, 9.165, 22.615], [8.334, 7.419, 18.599], [2.788, 3.913, 20.655], [10.438, 5.663, 22.664], [4.357, 0.357, 16.806], [8.131, 8.213, 15.244], [7.82, 5.973, 14.979], [3.118, 4.789, 14.187], [9.85, 4.688, 15.941], [5.96, 9.113, 15.254], [4.128, 9.19, 18.727], [0.263, 1.978, 16.448], [8.753, 2.599, 15.48], [4.464, 0.001, 14.597]]}, "structure_after_r2SCAN": {"cell_angstrom": [10.5, 10.5, 28.0], "elements": "O O O O O O O O O Si O O Si Si O Si Si Si O O O O O O O Si O O O O O Si O O O O O O O O O O Si Si Si O Si O O O Si O O O Si Si O O Si Si Si O Si O Si Si O O Si O Si Si O Hf O O O O O O O Hf Hf O O O Hf Hf O Hf O O O Hf Hf O Hf O O O Hf O O O O O O Hf O O O O Hf O O Hf O Hf Hf O O O O Hf O Hf O O O O O Hf O Hf Hf O Hf Hf O Hf O Hf O O O Gd O Gd O O O Gd O Gd", "tags": "1001000100101011101011011101100011011110001100100000001011101111101100002221211212211121211222111111121212112122211111221221121112222212212221221111111111", "positions_angstrom": [[2.986, 2.602, 10.386], [7.977, 2.748, 6.961], [0.426, 9.484, 7.543], [10.354, 8.851, 14.807], [2.584, 2.646, 5.833], [4.185, 0.449, 6.294], [9.515, 9.741, 5.356], [1.676, 5.695, 10.032], [2.039, 4.202, 7.859], [7.746, 1.691, 8.156], [10.229, 9.692, 12.3], [6.371, 1.012, 7.699], [2.862, 1.224, 9.497], [0.568, 9.525, 5.916], [4.387, 7.278, 16.698], [5.372, 5.339, 9.712], [1.5, 6.605, 11.39], [9.56, 9.828, 8.331], [6.648, 10.44, 10.287], [1.297, 8.131, 5.419], [8.402, 6.04, 10.315], [4.421, 0.883, 9.322], [8.597, 4.931, 5.719], [8.08, 8.184, 11.696], [7.471, 2.291, 9.635], [4.17, 3.042, 11.449], [0.085, 3.268, 6.331], [6.766, 6.154, 12.532], [5.952, 6.799, 10.254], [8.351, 9.051, 7.575], [9.152, 0.88, 8.161], [5.559, 10.349, 6.952], [7.259, 3.754, 13.829], [2.313, 7.955, 11.061], [2.138, 6.81, 7.595], [2.182, 0.038, 10.376], [9.674, 9.224, 9.818], [5.407, 1.95, 11.521], [1.99, 5.851, 12.735], [9.245, 4.48, 8.303], [2.243, 1.184, 7.985], [7.773, 6.522, 7.67], [7.292, 6.855, 11.178], [2.901, 9.41, 11.337], [9.147, 3.828, 6.795], [1.614, 5.299, 5.536], [6.636, 5.276, 13.841], [8.038, 7.598, 5.334], [1.598, 0.23, 5.583], [6.657, 4.666, 8.93], [1.607, 3.85, 6.341], [4.051, 5.562, 8.853], [10.165, 6.702, 6.699], [6.602, 9.758, 5.812], [6.843, 1.462, 10.873], [1.216, 6.734, 6.26], [3.598, 3.215, 12.945], [2.915, 9.83, 12.87], [5.212, 10.011, 9.65], [2.69, 1.112, 6.416], [8.295, 4.084, 15.256], [10.464, 7.182, 11.501], [9.664, 8.578, 11.292], [4.45, 9.233, 10.817], [10.107, 10.166, 13.856], [8.066, 5.465, 8.851], [4.912, 4.422, 10.977], [7.864, 1.523, 12.092], [8.619, 6.443, 6.297], [5.19, 9.317, 8.184], [2.451, 5.576, 8.607], [8.099, 9.102, 5.963], [5.368, 3.792, 20.499], [3.898, 7.293, 21.886], [2.602, 2.046, 22.261], [4.02, 5.508, 18.39], [5.044, 9.042, 22.312], [6.732, 5.549, 18.637], [1.849, 4.187, 16.366], [7.897, 3.794, 20.309], [5.688, 1.639, 14.797], [6.484, 5.542, 20.79], [1.234, 2.045, 20.786], [5.254, 5.474, 14.644], [9.332, 5.456, 18.356], [0.329, 1.021, 14.236], [1.235, 9.044, 20.784], [5.501, 1.93, 16.937], [10.296, 2.042, 22.313], [2.826, 0.291, 18.17], [6.914, 7.363, 16.706], [2.603, 9.047, 22.259], [2.601, 5.548, 22.26], [3.898, 0.292, 21.889], [8.17, 3.786, 18.33], [4.048, 1.985, 18.334], [2.916, 3.743, 18.129], [1.514, 9.016, 18.654], [1.607, 7.267, 16.677], [7.173, 4.055, 16.525], [5.561, 9.015, 17.025], [2.648, 7.294, 20.302], [9.528, 7.288, 16.622], [5.043, 5.542, 22.312], [1.569, 2.1, 18.518], [7.852, 5.545, 22.266], [4.518, 3.768, 16.635], [7.485, 1.503, 13.998], [0.118, 3.795, 20.5], [6.796, 8.965, 18.686], [0.119, 7.295, 20.499], [10.296, 9.044, 22.312], [9.149, 7.294, 21.892], [9.273, 2.194, 18.109], [6.727, 2.214, 18.609], [5.482, 5.587, 16.976], [1.646, 0.079, 16.583], [0.284, 9.035, 16.912], [3.897, 3.792, 21.89], [7.898, 0.294, 20.307], [9.536, 0.105, 16.659], [7.854, 2.046, 22.267], [7.899, 7.293, 20.308], [0.369, 5.677, 16.992], [1.508, 5.498, 18.659], [6.485, 2.044, 20.792], [9.331, 8.992, 18.477], [6.822, 0.284, 16.89], [8.425, 10.246, 14.085], [2.648, 0.294, 20.303], [5.37, 0.294, 20.5], [9.15, 0.292, 21.89], [0.119, 0.294, 20.496], [1.233, 5.546, 20.786], [2.953, 7.32, 18.205], [5.044, 2.043, 22.316], [6.486, 9.044, 20.789], [8.298, 0.313, 18.204], [5.372, 7.293, 20.499], [9.148, 3.793, 21.893], [7.853, 9.046, 22.265], [8.219, 7.292, 18.262], [2.645, 3.794, 20.305], [10.295, 5.544, 22.314], [4.284, 0.245, 16.566], [8.066, 8.098, 14.872], [7.937, 5.761, 14.756], [3.072, 4.774, 14.256], [9.799, 4.408, 15.83], [5.882, 9.066, 14.937], [4.029, 9.073, 18.415], [0.243, 1.942, 16.263], [8.66, 2.433, 15.244], [4.292, -0.061, 14.354]]}, "run_times": ["melt and quench of 2 cells with the learned potential PET-MAD, 64 runs (154 atoms): 1,945 to 4,539 s each on 4 vCPUs (AMD EPYC, Intel Xeon).", "r²SCAN relaxation in VASP, 128 runs (154 atoms): 628 to 22,147 s each on 16 vCPUs (AMD EPYC, Intel Xeon).", "HSE06 single point in VASP, 4 runs (154 atoms): 990 to 1,889 s each on 16 vCPUs (AMD EPYC)."]}